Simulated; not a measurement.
{"formula": "ErH3", "space_group": "P-3c1", "property": "surface energy and work function", "of": {"face": "(0 0 0 1)", "termination": "3 H, with H at 0.63 Å beneath it as cut"}, "method": {"name": "r²SCAN on a slab", "program": "our DFT code", "known_error": "In our r²SCAN tests, work functions were 0.2 eV too low on average and up to 0.7 (37 faces of 16 crystals), and five elements' mean surface energies within 21% of measurement; compounds' are untested."}, "notes": ["The surface stress is rough: in our test on one face of a metal, it went from 0.8 to 1.9 N/m with the mesh and the thickness.", "The cut breaks 17.9 Er–H (2.22 Å) bonds per nm², for the two new faces together.", "The slab is bare and stoichiometric. A learned potential (PET-OMat) chose its cut and starting positions, from which r²SCAN relaxed it. A reconstruction may have been missed, and no other thickness was tried.", "The remaining notes are on the crystal's structure and ground state.", "Er is calculated as trivalent, with its 4f electrons held in the core, so their moment and levels are left out. Its PAW file is pslibrary's, regenerated with an added f projector that was set by agreement with VASP."], "caution": "Some of these results are doubtful; see the notes after them.", "structure": {"cell": {"a": 6.219, "c": 6.497}, "sites": [["Er", "6f", 0.3375, 0, 0.25], ["H", "2a", 0, 0, 0.25], ["H", "4d", "1/3", "2/3", 0.1876], ["H", "12g", 0.0321, 0.3529, 0.9095]], "relaxed_in": "r²SCAN", "starting_structure": "a calculated one from the Materials Project", "slab": {"atoms": 48, "thickness_A": 13.0, "surface_cell": {"a": 6.22, "b": 6.22, "gamma": 120.0}}}, "values": {"surface_energy_J_per_m2": 0.62, "work_function_eV": null, "tensile_surface_stress_averaged_over_directions_N_per_m": 1.4, "outer_atoms_move_out_from_slab_middle_A": {"H": 0.01}}, "ground_state": {"method": "r²SCAN", "program": "our DFT code", "energy_above_hull_meV_per_atom": 0, "magnetic_order_without_4f_moments": "none"}, "notes_on_the_results": {"notes": ["The crystal has next to no gap, but the slab has one of 1.06 eV, and its Fermi level is taken at the middle of that. So its levels are unreliable, and aren't given as values.", "The remaining notes are on the crystal's structure and ground state.", "The ground state's bands, in r²SCAN, touch or overlap only slightly, and that functional can close a real gap."]}, "run_times": {"this_property": ["The learned potential PET-OMat, first guess at the structure, which DFT may not use (24 atoms): 8 s on 4 vCPUs (AMD EPYC).", "The learned potential PET-OMat, screening and relaxations of candidate slabs, 3 runs (at most 128 atoms): from 2.0 min (1 face) to 9.1 min (12 faces) on 16 vCPUs (AMD EPYC), summing to 13 min.", "Our DFT code, r²SCAN relaxation in a fixed cell, 3 runs (cell with vacuum): from 27 s (48 atoms, 36 k-points, 4 steps) to 2.0 min (72 atoms, 30 k-points, 6 steps) on 16 vCPUs (Intel Xeon), summing to 3.0 min.", "Our DFT code, r²SCAN single point, 6 runs: from 18 s (24 atoms, 810 k-points) to 2.0 min (72 atoms, 63 k-points, cell with vacuum) on 16 vCPUs (Intel Xeon), summing to 5.4 min.", "Our DFT code, r²SCAN single point with band energies, 3 runs (cell with vacuum): from 17 s (48 atoms, 81 k-points, bands at 8 k-points) to 2.5 min (72 atoms, 63 k-points, bands at 20 k-points) on 16 vCPUs (Intel Xeon), summing to 3.5 min.", "Together these used 6.8 vCPU-hours.", "These runs were for 3 cuts of its faces together."]}}